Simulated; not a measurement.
{"reaction": "Ti(NMe2)3(hmds) → Ti(NMe2)3 + hmds", "what": "Loss of hmds from (bis(trimethylsilyl)amido)tris(dimethylamido)titanium as a radical, in the gas", "ligands": {"NMe2": "dimethylamido", "hmds": "bis(trimethylsilyl)amido"}, "about": "Each species is calculated as one uncharged molecule in vacuum, in its lowest form found, whatever its form in a real solid, liquid or vapour. Molecules are chosen to fill series, and some have never been made.", "series": ["Loss of hmds from M(NMe2)3(hmds) as a radical, in the gas", "Loss of X from Ti(NMe2)3X as a radical, in the gas", "Loss of hmds from Ti(hmds)Z3 as a radical, in the gas"], "method": {"program": "The DFT code, in Gaussian basis sets, with all electrons and scalar relativity (X2C).", "structures": "Shapes, conformers and spins were searched with the learned potential OrbMol-v2. The lowest few of each spin were then relaxed in PBE0-D3(BJ), which also gave the harmonic vibrations. That used x2c-TZVPPall on C and H, and the energies' basis on other atoms.", "energies": "Single points on those structures, each with a search for lower electronic states, in x2c-TZVPPall (quadruple zeta from K on) with added diffuse functions, and with no counterpoise correction. Open shells are unrestricted, and so is a singlet where that lowers it. Each species has the spin that is lowest in ωB97M-V, which is the main method. ωB97M(2) is a double hybrid. Its second-order term can fail badly for a partly filled d shell, above all in the first row.", "thermal_terms": "An ideal gas at 1 bar, of rigid rotors with PBE0-D3(BJ)'s unscaled harmonic vibrations. The entropy of modes under about 100 cm⁻¹ is damped by Grimme's formula. Only one conformer counts, so entropies and free energies of floppy molecules are rough. All the methods share these terms, and the spin–orbit shift.", "charges_and_bond_orders": "Intrinsic charges and spin populations come from the DFT code's own form of intrinsic atomic orbitals, and bond orders are Wiberg–Mayer indices in similar orbitals.", "spin_orbit_coupling": "Only degenerate radicals' first-order lowering is counted, from their PBE0 orbitals, or for a free atom from the DFT code's built-in PBE atom."}, "check_against_measurements": "This reaction counts as unchecked, as the check had too few cases like it. On 30 measured transition metals' bond enthalpies (nearly all to F, Cl or methyl, and none of them to Zr or Hf), ωB97M-V is off by a mean of 18 kJ/mol (4.8%), and passes the marks that were set beforehand.", "check_of_the_search": "Of 139 random reactions that were searched again, with 2.5 times the effort and other random starts, 0 of 263 species and 2 of 32 saddles came out over 4 kJ/mol lower. The largest fall in a barrier was 41 kJ/mol (13%). The reaction enthalpies moved by a mean of 0.1 kJ/mol (0.04%). That leaves out 1 whose repeat hadn't ended.", "products_less_reactants": {"enthalpy_at_298_K_kJ_per_mol": {"ωB97M-V": 403.3, "PBE0-D3(BJ)": 400.4, "r²SCAN-D4": 399.9, "ωB97M(2)": 427.7}, "agreement": "The 4 values agree on its sign. They span 28 kJ/mol, or 7% of ωB97M-V's.", "its_parts_kJ_per_mol": {"ωB97M-V electronic energy": 413.1, "spin–orbit shift": 0.0, "PBE0-D3(BJ) zero-point energy": -12.9, "heating to 298 K": 3.1}, "PBE0-D3(BJ)_entropy_at_298_K_J_per_mol_K": 236, "ωB97M-V_Gibbs_energy_at_1_bar_kJ_per_mol": {"298 K": 333, "500 K": 285, "700 K": 239}, "D3(BJ)_dispersion's_part_of_PBE0's_value_kJ_per_mol": 60.6}, "the_broken_bond_in_PBE0-D3(BJ)": {"ligand": "hmds", "distances_Å": {"Ti–N": 1.937}, "bond_order": 0.86, "relaxed_force_constant_N_per_m": 242, "ligand's_intrinsic_charge_e": -0.41, "ligand's_Bader_charge_e": -0.59, "electronic_energy_to_part_the_unrelaxed_fragments_kJ_per_mol": 461, "their_relaxation_afterwards_kJ_per_mol": {"the rest": -34, "the ligand": -16}}, "ceilings_on_the_rate": {"method": "A rough ceiling, as no path was searched: the equilibrium constant, times the rate at which the two products would rejoin if every collision of hard spheres 5 Å across did so, and at most kT/h. A barrier to rejoining, a change of spin or the need to line up makes the real rate lower, perhaps by powers of ten. It's the forward rate alone, in the high-pressure limit, so a small molecule at a reactor's pressure can be far slower, and a surface far faster. The rates aren't checked against measurements, and an error of 10 kJ/mol changes one 8-fold at 300 °C. The methods share their entropies, whose error can be tenfold too, and isn't in the spread.", "200 °C": {"log10_of_the_rate_per_s": {"ωB97M-V": -22.6, "PBE0-D3(BJ)": -22.2, "r²SCAN-D4": -22.2, "ωB97M(2)": -25.2}, "spread_across_methods_in_powers_of_ten": 3.1, "in_ωB97M-V": {"set_by": "the products' parting", "ΔH_kJ_per_mol": 402, "log10_of_the_prefactor_of_exp(−ΔH/RT)_per_s": 21.8}}, "300 °C": {"log10_of_the_rate_per_s": {"ωB97M-V": -14.9, "PBE0-D3(BJ)": -14.6, "r²SCAN-D4": -14.5, "ωB97M(2)": -17.1}, "spread_across_methods_in_powers_of_ten": 2.5, "in_ωB97M-V": {"set_by": "the products' parting", "ΔH_kJ_per_mol": 400, "log10_of_the_prefactor_of_exp(−ΔH/RT)_per_s": 21.6}}, "400 °C": {"log10_of_the_rate_per_s": {"ωB97M-V": -9.5, "PBE0-D3(BJ)": -9.2, "r²SCAN-D4": -9.2, "ωB97M(2)": -11.3}, "spread_across_methods_in_powers_of_ten": 2.2, "in_ωB97M-V": {"set_by": "the products' parting", "ΔH_kJ_per_mol": 399, "log10_of_the_prefactor_of_exp(−ΔH/RT)_per_s": 21.5}}}, "species": [{"species": "Ti(NMe2)3(hmds)", "name": "(bis(trimethylsilyl)amido)tris(dimethylamido)titanium", "formula": "C12H36N4Si2Ti", "spin": "singlet", "starts_relaxed": {"by the learned potential": 48, "by DFT, until clearly higher": 1}, "in_PBE0-D3(BJ)": {"bonds_to_the_centre": [{"ligand": "NMe2", "count": 3, "distances_Å": {"Ti–N": 1.897}, "bond_order": 0.97, "relaxed_force_constant_N_per_m": 301, "ligand's_intrinsic_charge_e": -0.31}, {"ligand": "hmds", "count": 1, "distances_Å": {"Ti–N": 1.937}, "bond_order": 0.86, "relaxed_force_constant_N_per_m": 242, "ligand's_intrinsic_charge_e": -0.41}], "angles_degrees": {"N–Ti–N": [104, 106, 110, 111, 112, 113]}, "centre's_charge_e": {"intrinsic": 1.34, "Bader": 2.13}, "dipole_moment_D": 1.41, "highest_filled_level_eV": -5.87, "orbital_gap_eV": 5.14, "zero_point_energy_kJ_per_mol": 1246.1, "entropy_at_298_K_J_per_mol_K": 810, "strongest_harmonic_infrared_bands_[cm⁻¹,km/mol]": [[880, 685], [943, 385], [993, 419], [2966, 366], [2972, 305]], "atoms_Å": "Ti 0.000 0.000 0.000; C 0.500 1.996 2.014; N -0.511 1.179 1.395; C -1.801 1.340 2.004; H 1.474 1.835 1.545; H 0.262 3.067 1.933; H 0.608 1.766 3.085; H -1.777 1.081 3.074; H -2.541 0.695 1.528; H -2.158 2.377 1.930; C -2.598 -0.798 -0.851; N -1.319 -1.295 -0.409; C -1.232 -2.728 -0.456; H -2.606 0.295 -0.870; H -3.414 -1.126 -0.191; H -2.836 -1.145 -1.867; H -1.445 -3.108 -1.466; H -0.232 -3.060 -0.181; H -1.951 -3.204 0.226; C 0.294 2.491 -1.607; N 0.121 1.063 -1.577; C -0.072 0.524 -2.898; H -0.586 2.990 -2.041; H 1.163 2.783 -2.215; H 0.441 2.890 -0.604; H -0.277 -0.547 -2.857; H -0.915 1.011 -3.410; H 0.816 0.671 -3.532; C 3.379 0.780 -1.441; Si 3.019 -0.900 -0.696; C 2.631 -2.123 -2.063; C 4.645 -1.412 0.100; N 1.685 -0.854 0.427; Si 1.740 -1.737 1.929; C 2.121 -3.556 1.641; C 2.996 -1.015 3.120; C 0.092 -1.695 2.830; H 3.420 1.551 -0.667; H 2.631 1.078 -2.173; H 4.354 0.756 -1.936; H 3.435 -2.165 -2.803; H 1.711 -1.850 -2.584; H 2.496 -3.128 -1.655; H 4.612 -2.354 0.647; H 5.386 -1.519 -0.697; H 5.009 -0.638 0.779; H 3.019 -3.720 1.045; H 2.264 -4.059 2.602; H 1.291 -4.052 1.134; H 2.896 -1.491 4.099; H 4.024 -1.151 2.786; H 2.822 0.056 3.252; H -0.757 -1.971 2.203; H 0.147 -2.419 3.650; H -0.114 -0.716 3.262"}}, {"species": "Ti(NMe2)3", "name": "tris(dimethylamido)titanium", "formula": "C6H18N3Ti", "spin": "doublet", "⟨S²⟩_in_ωB97M-V": 0.754, "starts_relaxed": {"by the learned potential": 32, "by DFT, until clearly higher": 1}, "in_PBE0-D3(BJ)": {"bonds_to_the_centre": [{"ligand": "NMe2", "count": 3, "distances_Å": {"Ti–N": 1.912}, "bond_order": 0.94, "relaxed_force_constant_N_per_m": 294, "ligand's_intrinsic_charge_e": -0.37}], "angles_degrees": {"N–Ti–N": [120]}, "centre's_charge_e": {"intrinsic": 1.12, "Bader": 1.73}, "centre's_intrinsic_spin_population": 1.11, "dipole_moment_D": 0.0, "highest_filled_level_eV": -4.65, "orbital_gap_eV": 4.0, "zero_point_energy_kJ_per_mol": 640.9, "entropy_at_298_K_J_per_mol_K": 517, "strongest_harmonic_infrared_bands_[cm⁻¹,km/mol]": [[599, 210], [991, 456], [1292, 172], [2966, 762], [3002, 274]], "atoms_Å": "Ti 0.000 0.000 0.000; C 2.470 1.646 0.042; N 1.031 1.610 0.056; C 0.455 2.928 0.118; H 2.889 0.636 0.031; H 2.859 2.181 -0.837; H 2.869 2.151 0.934; H 0.750 3.463 1.033; H -0.637 2.882 0.096; H 0.770 3.545 -0.736; C -2.789 -0.985 0.243; N -1.807 -0.005 0.630; C -2.342 0.972 1.542; H -2.372 -1.697 -0.473; H -3.659 -0.514 -0.237; H -3.162 -1.555 1.107; H -2.731 0.500 2.455; H -1.574 1.685 1.849; H -3.170 1.542 1.092; C 1.922 -1.640 -1.560; N 0.781 -1.607 -0.683; C 0.298 -2.927 -0.370; H 1.687 -2.147 -2.507; H 2.773 -2.170 -1.108; H 2.254 -0.629 -1.811; H -0.545 -2.882 0.324; H -0.036 -3.466 -1.269; H 1.077 -3.539 0.106"}}, {"species": "hmds", "name": "bis(trimethylsilyl)aminyl radical", "formula": "C6H18NSi2", "smiles": "C[Si](C)(C)[N][Si](C)(C)C", "spin": "doublet", "⟨S²⟩_in_ωB97M-V": 0.754}], "run_times": ["search over shapes, conformers and spins, with the learned potential OrbMol-v2, 3 runs (27 to 55 atoms): 36 to 934 s each on 4 vCPUs (AMD EPYC, Intel Xeon).", "PBE0-D3(BJ) relaxations and vibrations, in the DFT code (55 atoms): 943 s on 32 vCPUs (AMD EPYC).", "single points in four functionals, with PBE0's charges and bond orders, in the DFT code (55 atoms): 464 s on 32 vCPUs (AMD EPYC).", "PBE0-D3(BJ) relaxations and vibrations, in the DFT code (28 atoms): 239 s on 16 vCPUs (AMD EPYC).", "single points in four functionals, with PBE0's charges and bond orders, in the DFT code (28 atoms): 211 s on 16 vCPUs (AMD EPYC).", "PBE0-D3(BJ) relaxations and vibrations, in the DFT code (27 atoms): 251 s on 8 vCPUs (AMD EPYC).", "single points in four functionals, with PBE0's charges and bond orders, in the DFT code (27 atoms): 218 s on 8 vCPUs (AMD EPYC).", "PBE0-D3(BJ) single points of the two unrelaxed fragments, in the DFT code (28 atoms): 30 s on 16 vCPUs (AMD EPYC)."]}